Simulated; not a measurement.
{"defect": "a vacancy of O", "passivant": "H", "place": "0.7 Å into the monoclinic HfO₂ from interface 1, monoclinic HfO₂(001) under amorphous SiO₂", "stack": "monoclinic HfO₂(001) on amorphous SiO₂", "series": ["the passivants of one O vacancy (at O191, a vacancy of O) in a stack of monoclinic HfO₂(001) on amorphous SiO₂, by the passivant", "H at the O vacancy of monoclinic HfO₂ in a stack of monoclinic HfO₂(001) on amorphous SiO₂, by its depth at interface 1, monoclinic HfO₂(001) under amorphous SiO₂"], "model": "The clean cell has 267 atoms and is 11.5 × 11.6 Å in the plane. It repeats 13 Å of monoclinic HfO₂ and 14 Å of amorphous SiO₂, with no vacuum. The periodic stack has 13 Å of monoclinic HfO₂(001), at its own lattice, and 14 Å of amorphous SiO₂, with two abrupt interfaces and no hydrogen. The glass was melted and quenched between the crystal's faces, with springs to keep the crystal whole, on the learned potential NEP89, and then annealed on the learned potential PET-MAD, while a restraint kept the layers from polarising along the normal. This one was chosen from 8 that r²SCAN relaxed, by their energies, gaps, built-in fields and odd coordinations. r²SCAN aged it by keeping whichever of 377 local disturbances lowered it, and relaxed its atoms and its period. It is one model of many possible local structures.", "method": "Plane-wave PAW DFT in our DFT code, with waves that fade out about a cutoff of 510 eV and end at 561, the one k-point (¼, ¼, ¼) and 0.01 eV of Gaussian smearing. The meta-GGA r²SCAN and the screened hybrid HSE06 each relaxed all the atoms, at a fixed lattice. The learned potential PET-MAD, which knows no charge, relaxed 34 starts of the bare defect and 44 with the passivant, and proposed their forms. Rough neutral single points, and then the relaxed states' orbitals, suggested which charges could be stable with the Fermi level between about -0.5 and 6.9 eV on HSE06's scale below. No charge past ±4 was tried, nor past ±2 in a cell that differs from the clean one only by an O atom or an added H. r²SCAN relaxed the likeliest forms, and any that were built by rule, with the charge +2, +1, 0, −1 or −2 when bare and +4, +3, +2, +1, 0 or −1 with the passivant. In each charge that the bare defect or the passivated one held, it also relaxed any new form among the lowest two that another learned potential found from those forms and 32 or more distortions. For the bare and the passivated defect that search had two rounds, whose starts and forms are counted together, repeats included. The second had more and other distortions, and handed up to twice as many forms to r²SCAN. Since the first binding energies suggested that the two cells had settled differently, each was then also started from the other's stable states, with the passivant taken out or put in as ions. At the last, a form in which the passivant had left the vacancy also counted if its charge lay at either of them. Where the passivant lay over 1.2 Å above or below the vacancy, and the fitted dipole put the charge towards that, the model of the images was centred where that dipole was least, of five points from one to the other. At the last, one or more charges were also relaxed from the next charge's atoms. HSE06 relaxed the lowest of them, and further starts. Each charge's lowest state was then solved again with a free spin and a search for lower electronic states. A charge counts only if it stays at the defect, and its periodic images are removed by this study's own solution of Komsa and Pasquarello's model for layered dielectrics. The single points are only of the charges that HSE06 holds. So small a cell can't show a shallow level. A layer's band edges are calculated apart, in the same functional on a k-mesh, and lined up by the potential at its inner atoms. They are the bulk material's, and lack a thin layer's confinement, though a monolayer's are those of the lone sheet. A crystal's have r²SCAN's shift from spin–orbit coupling, which nothing else has, and a glass's lie in the tails of its bands. No energy has vibrations or temperature.", "known_errors": "Against 10 measured activation energies of H₂'s reaction with dangling bonds and of the H's loss, with zero-point terms, HSE06 was 0.35 eV off on average (16% of their size). That missed our marks, but beat predicting no change between like cases. The others' mean misses were: HISS 0.36 eV (17%), r²SCAN 0.39 eV (18%). At the Si and Ge of a channel, its barriers counted from H₂ in the gas were on average 0.33 eV too low (21%), and its energies to free an H atom 0.48 eV too high (18%). Some of the measured barriers count from H₂ dissolved in the oxide, which could move that first error by 0.1 eV (6%) either way. Those are all in Si, SiGe, SiC or SiO₂, and no other material's, passivant's or step's energy was checked. r²SCAN's anharmonic X–H stretches were on average 2.6% from 12 measured ones, some of them on free surfaces. That failed our check, as it did no better between like cases than predicting no change. Against 10 measured levels of dangling bonds at Si and SiC under SiO₂, HSE06 was 0.58 eV off on average (28% of the gap). That failed our check, as it did no better between like cases than predicting no change. On Si its +1/0 levels were on average 0.31 eV too low (28%), and its 0/−1 levels 0.13 eV too high (12%). On SiC those of a C adatom over a second-layer C, which may not be the measured centre, were 2.01 eV too high (62%). Against 46 measured levels of main-group defects in bulk crystals, placed in the middle of such stacks' channels, HSE06 gave a value for 43, and was 0.13 eV off on average (7% of the gap). That missed our marks, but beat predicting no change between like cases. Against 24 measured levels of transition metals placed likewise, HSE06 was 0.18 eV off on average (13% of the gap). That passed our check. Against 9 measured levels in insulators, which are less surely assigned, HSE06 gave a value for 7, and was 0.54 eV off on average (8% of the insulator's calculated gap), mostly too low. That missed our marks, but beat predicting no change between like cases. Against 36 measured valence offsets at insulators, HSE06 was 0.73 eV off on average (36% of their size), mostly too low. That missed our marks, but beat predicting no change between like cases. HSE06's isotropic hyperfine couplings were a median of 22% from 9 measured ones. That missed our marks, but beat predicting no change between like cases. This stack's HSE06 barrier for holes from monoclinic HfO₂ into amorphous SiO₂, as a mean over its interfaces, is 0.44 eV (43%) under the median of 2 laboratories' measurements. A 4×4 k-mesh moved r²SCAN's formation energies of seven defects by up to 0.03 eV (about 1%) in a stack on Si that is 12 Å wide, and a Si vacancy's by 0.18 eV (about 5%) in one of 11 Å. The search for forms had one round unless the method says two, and it can miss a lower one, above all in a glass. After one round, a harder search put some charge over 0.1 eV lower in r²SCAN in 18 of 70 random defects, by 0.55 eV on average (19% of those formation energies) and up to 1.3. After two, a third round did so in 8 of 50 others, by 0.47 eV on average (23% of those formation energies) and up to 1.0. A state with fewer than two unpaired electrons had our DFT code's light search for lower electronic states, and its standard one lowered none of 180 such states. In 139 defects, VASP's r²SCAN levels on the same structures differed by 0.02 eV on average (0.8% of the first layer's HSE06 gap). In 73 cases drawn at random, a wider search from another seed found a passivated form over 0.1 eV lower in r²SCAN for 21, by up to 3.44 eV (74% of its binding energy). In 69 cases, VASP's r²SCAN binding energy on the same structures differed by 0.03 eV on average (0.5%).", "notes": ["In HSE06's charge +3 the passivant has left the vacancy's neighbours, and bonds only to O249. The vacancy has itself moved or spread, so that charge's energies and levels include a rearrangement.", "In HSE06's charge +2 the passivant has left the vacancy's neighbours, and bonds only to O249. That charge's energies and levels are those of the open vacancy with the passivant beside it.", "This site's other passivants may count from the higher form, so their energies needn't compare with these.", "The lone interstitial: In HSE06's charge +1 it brings the new bond O88–H268. In HSE06's charge −1 it brings the new bonds Hf23–H268, Hf33–H268 and Hf38–H268.", "Where a charge has rebonded, that goes into its binding and reaction energies too.", "Bare: In HSE06's charge +2, 0, −1 and −2 the form given has rebonded, so that the defect left the site at which it was made, or spread into the glass. A level to a charge that stayed includes that rearrangement, which needn't be undone when the carrier returns.", "Bare: In HSE06's charge 0, −1 and −2 the defect's rebonding has left Si161 short of a bond, about 4 Å away and 1.8 Å into the amorphous SiO₂ from interface 1, monoclinic HfO₂(001) under amorphous SiO₂. A carrier on such an atom counts as staying at the defect, but the place given and the model of the images don't follow it there. ", "With the passivant: In HSE06 these atoms have left their sites in the clean stack, by up to 2.1 Å: in charge +3, O124; in charge 0 and −1, Si161. The energies and levels of such a charge include that rearrangement.", "With the passivant: In HSE06's charge 0 and −1 the defect's rebonding has left Si161 short of a bond, about 4 Å away and 1.7 Å into the amorphous SiO₂ from interface 1, monoclinic HfO₂(001) under amorphous SiO₂. In charge 0 an unpaired electron is centred there. A carrier on such an atom counts as staying at the defect, but the place given and the model of the images don't follow it there. ", "With the passivant: In charge +3 it lies 0.6 Å into the amorphous SiO₂ from interface 1, monoclinic HfO₂(001) under amorphous SiO₂.", "With the passivant: In charge +2 it lies 0.5 Å into the amorphous SiO₂ from interface 1, monoclinic HfO₂(001) under amorphous SiO₂."], "conventions": "Edges, levels and orbitals count from each functional's own valence edge of monoclinic HfO₂, where that layer comes nearest to the bare defect, though a lone interstitial inside that layer counts from the edge at its own place. A built-in field makes that edge vary with depth, which moves any energy that changes the charge. A binding energy is what it takes to remove the passivant, and a reaction energy is negative where passivation gives energy off. An energy at an edge or at mid-gap has the Fermi level there in monoclinic HfO₂, and each defect in its lowest held charge. Atoms keep their numbers in the clean stack, added ones follow those, and z runs across the layers. Each near atom is at its periodic image nearest the defect, so a bond may cross the cell's edge. An IAO charge is an atom's charge in our DFT code's intrinsic atomic orbitals.", "band_edges_eV": {"HSE06": {"monoclinic HfO₂": {"valence": 0.0, "conduction": 5.68}, "amorphous SiO₂": {"valence": -0.54, "conduction": 6.93}}, "HISS": {"monoclinic HfO₂": {"valence": 0.0, "conduction": 6.51}, "amorphous SiO₂": {"valence": -0.62, "conduction": 7.92}}, "TASK": {"monoclinic HfO₂": {"valence": 0.0, "conduction": 5.51}, "amorphous SiO₂": {"valence": -0.47, "conduction": 8.02}}, "r²SCAN": {"monoclinic HfO₂": {"valence": 0.0, "conduction": 4.58}, "amorphous SiO₂": {"valence": -0.45, "conduction": 5.91}}, "G₀W₀ from HSE06, in the bulk crystal, on HSE06's scale, with no like correction to the defect's levels": {"known_error": "G₀W₀'s edges aren't shown to be better than the hybrids'. It has no vertex terms or vibrations, its gap of Si is 1.41 eV, or 26% over the 1.12 measured at room temperature, and a start from r²SCAN made seven crystals' gaps 6 to 15% narrower.", "monoclinic HfO₂": {"valence": -0.84, "conduction": 5.76}}}, "binding_energy_eV": {"against a free H atom": {"with both in charge +2": {"HSE06": 0.77, "HISS": 0.84, "r²SCAN": 0.78}, "with both in charge +1": {"HSE06": 3.68, "HISS": 3.78, "r²SCAN": 3.77}, "with both in charge 0": {"HSE06": 3.06, "HISS": 3.34, "r²SCAN": 3.31}, "with both in charge −1": {"HSE06": 3.57, "HISS": 3.66, "r²SCAN": 3.65}, "at the valence edge": {"HSE06": 5.34, "HISS": 6.0, "r²SCAN": 4.64}, "at mid-gap": {"HSE06": 2.5, "HISS": 2.74, "r²SCAN": 2.34}, "at the conduction edge": {"HSE06": 3.08, "HISS": 3.04, "r²SCAN": 3.54}}, "against interstitial H, as found at one place 4.7 Å into the monoclinic HfO₂": {"at the conduction edge, where HSE06 gives that the charge −1": {"HSE06": 0.56, "r²SCAN": 1.23}}}, "reaction_energy_at_mid-gap_eV": {"exchanging atoms with H₂ molecules": {"HSE06": -0.24, "HISS": -0.48, "r²SCAN": -0.01}}, "effect on the gap of monoclinic HfO₂": {"bare, it has a deep level in the gap, with a charge that has rebonded; with the passivant, it has a deep level in the gap, but in charge +3 the passivant has left the vacancy": ["HSE06", "HISS", "TASK", "r²SCAN"]}, "lowest_held_charges_as_the_Fermi_level_rises_through_that_gap": {"bare": {"HSE06": ["+2", "0", "−1", "−2"], "HISS": ["+2", "0", "−1", "−2"], "TASK": ["+2", "0", "−1", "−2"], "r²SCAN": ["+2", "0", "−1", "−2"]}, "passivated": {"HSE06": ["+3", "+1", "−1"], "HISS": ["+3", "+1", "−1"], "TASK": ["+3", "+1", "0", "−1"], "r²SCAN": ["+3", "+1", "−1"]}}, "charge_transition_levels_eV": {"bare": {"+2/+1, which are never the lowest together in HSE06": {"HSE06": 4.8, "HISS": 5.4, "TASK": 4.57, "r²SCAN": 4.03}, "+2/0": {"HSE06": 4.59, "HISS": 5.31, "TASK": 4.28, "r²SCAN": 3.81}, "+1/0, which are never the lowest together in HSE06": {"HSE06": 4.37, "HISS": 5.22, "TASK": 3.98, "r²SCAN": 3.58}, "0/−1": {"HSE06": 5.03, "HISS": 5.65, "TASK": 4.71, "r²SCAN": 4.12}, "−1/−2": {"HSE06": 5.2, "HISS": 5.89, "TASK": 4.82, "r²SCAN": 4.47}}, "passivated": {"+3/+2, which are never the lowest together in HSE06": {"HSE06": 4.58, "HISS": 5.16, "TASK": 4.36, "r²SCAN": 3.86}, "+3/+1": {"HSE06": 3.23, "HISS": 3.81, "TASK": 2.72, "r²SCAN": 2.45}, "+2/+1, which are never the lowest together in HSE06": {"HSE06": 1.88, "HISS": 2.46, "TASK": 1.08, "r²SCAN": 1.04}, "+1/0, which are never the lowest together in HSE06": {"HSE06": 4.99, "HISS": 5.66, "TASK": 4.43, "r²SCAN": 4.04}, "+1/−1": {"HSE06": 4.76, "HISS": 5.5, "TASK": 4.43, "r²SCAN": 3.91}, "0/−1, which are never the lowest together in HSE06": {"HSE06": 4.52, "HISS": 5.34, "TASK": 4.44, "r²SCAN": 3.79}}}, "agreement_of_the_functionals": {"spread_of_the_binding_energy_at_mid-gap": "0.40 eV, or 16% of HSE06's binding energy", "all_give_the_reaction_with_the_elements_one_sign": true}, "bare_at_mid-gap_in_HSE06": [{"charge": "+2", "net_spin_moment_mu_B": 0, "atoms": [{"atom": "Hf44", "bonds_angstrom": {"O124": 1.975, "O121": 2.061, "O118": 2.102, "O97": 2.104, "O135": 2.223, "O104": 2.296, "O149": 2.328}, "iao_charge": 1.57, "iao_charge_in_the_clean_stack": 1.54}, {"atom": "Hf49", "bonds_angstrom": {"O124": 1.899, "O114": 2.028, "O141": 2.076, "O244": 2.097, "O108": 2.224, "O255": 2.499}, "iao_charge": 1.59, "iao_charge_in_the_clean_stack": 1.58}, {"atom": "Hf39", "bonds_angstrom": {"O80": 2.014, "O81": 2.034, "O98": 2.046, "O108": 2.12, "O111": 2.238, "O70": 2.261}, "iao_charge": 1.57, "iao_charge_in_the_clean_stack": 1.58}, {"atom": "O124", "bonds_angstrom": {"Hf49": 1.899, "Hf44": 1.975}, "bond_angles_degrees": [140.2], "iao_charge": -0.71, "iao_charge_in_the_clean_stack": -0.77}, {"atom": "Hf45", "bonds_angstrom": {"O249": 1.93, "O138": 2.062, "O117": 2.103, "O255": 2.14, "O98": 2.19, "O106": 2.221}, "iao_charge": 1.6, "iao_charge_in_the_clean_stack": 1.57}, {"atom": "Hf50", "bonds_angstrom": {"O266": 1.949, "O130": 2.036, "O135": 2.076, "O111": 2.09, "O104": 2.182, "O133": 2.194}, "iao_charge": 1.6, "iao_charge_in_the_clean_stack": 1.61}, {"atom": "O255", "bonds_angstrom": {"Si157": 1.659, "Hf45": 2.14, "Hf49": 2.499}, "bond_angles_degrees": [87.9, 128.7, 138.5], "iao_charge": -0.9, "iao_charge_in_the_clean_stack": -0.87}], "distances_across_the_defect_angstrom": {"Hf44–Hf49": 3.64}, "new_bonds_angstrom": {"Hf44–O124": 1.98, "Hf49–O255": 2.5}, "broken_bonds_angstrom": {"Hf39–O124": 4.18, "Hf45–O124": 3.56, "Hf50–O255": 3.59}, "largest_move_of_a_host_atom_angstrom": {"within 5 Å": 2.11, "beyond": 0.64}, "included_correction_for_periodic_images_eV": 0.16}], "passivated_in_HSE06": [{"charge": "+3", "net_spin_moment_mu_B": 0, "atoms": [{"atom": "H268", "bonds_angstrom": {"O249": 0.964}, "iao_charge": 0.4}, {"atom": "Hf39", "bonds_angstrom": {"O80": 2.007, "O81": 2.028, "O98": 2.076, "O108": 2.111, "O70": 2.234, "O111": 2.237}, "iao_charge": 1.57, "iao_charge_in_the_clean_stack": 1.58}, {"atom": "O124", "bonds_angstrom": {"Hf49": 1.901, "Hf44": 1.971}, "bond_angles_degrees": [139.6], "iao_charge": -0.71, "iao_charge_in_the_clean_stack": -0.77}, {"atom": "Hf45", "bonds_angstrom": {"O138": 2.066, "O117": 2.075, "O98": 2.089, "O249": 2.091, "O255": 2.118, "O106": 2.146}, "iao_charge": 1.63, "iao_charge_in_the_clean_stack": 1.57}, {"atom": "Hf50", "bonds_angstrom": {"O266": 1.95, "O130": 2.036, "O135": 2.083, "O111": 2.085, "O104": 2.18, "O133": 2.198}, "iao_charge": 1.6, "iao_charge_in_the_clean_stack": 1.61}, {"atom": "O255", "bonds_angstrom": {"Si157": 1.664, "Hf45": 2.118, "Hf49": 2.519}, "bond_angles_degrees": [87.5, 129.5, 139.6], "iao_charge": -0.89, "iao_charge_in_the_clean_stack": -0.87}], "new_bonds_angstrom": {"Hf44–O124": 1.97, "Hf49–O255": 2.52, "O249–H268": 0.96}, "broken_bonds_angstrom": {"Hf39–O124": 4.23, "Hf45–O124": 3.61, "Hf50–O255": 3.59}, "largest_move_of_a_host_atom_angstrom": {"within 5 Å": 2.14, "beyond": 0.4}, "included_correction_for_periodic_images_eV": 0.46, "near_atoms_angstrom": {"O124": [-0.24, -0.38, -0.24], "Hf44": [-0.44, 1.53, -0.66], "Hf49": [1.11, -1.72, -0.15], "O149": [-2.11, 1.08, 1.04], "O121": [1.55, 1.89, -0.96], "O244": [2.48, -0.52, 0.91], "O97": [-0.07, 0.82, -2.58], "O146": [-1.42, -1.19, 2.16], "O114": [2.28, -0.94, -1.61], "O242": [0.93, 0.07, 2.83], "O118": [-2.33, 1.38, -1.6], "Si189": [2.28, 0.54, 2.14], "O255": [-0.94, -3.15, 0.15], "O248": [2.07, 2.09, 1.52], "O135": [-0.25, 3.23, 0.75], "Hf38": [1.95, 1.01, -2.86], "O106": [-3.05, -1.06, -1.74], "O81": [-0.79, -1.84, -3.38], "O108": [1.32, -3.34, -1.66], "O249": [-3.73, -1.21, 0.67], "O104": [-0.73, 3.47, -1.84], "Hf45": [-2.94, -2.78, -0.46], "Si157": [-0.11, -3.97, 1.34], "Hf39": [-0.4, -3.75, -2.8], "H268": [-4.26, -1.41, 1.44], "Hf50": [-1.15, 4.85, -0.2], "O98": [-2.35, -3.92, -2.11], "O130": [-2.96, 4.18, -0.83], "O70": [1.11, -3.21, -4.35], "O138": [-3.87, -3.81, 1.07], "O133": [0.2, -5.51, 0.91], "O111": [-0.16, -5.61, -1.58], "O117": [-4.73, -3.22, -1.41], "O266": [-2.28, -5.77, 1.18], "O80": [-0.43, -5.24, -4.14]}}, {"charge": "+2", "net_spin_moment_mu_B": 1, "atoms": [{"atom": "H268", "bonds_angstrom": {"O249": 0.962}, "iao_charge": 0.4}, {"atom": "Hf49", "bonds_angstrom": {"O124": 1.975, "O114": 2.022, "O141": 2.054, "O244": 2.195, "O108": 2.281}, "iao_charge": 1.43, "iao_charge_in_the_clean_stack": 1.58}, {"atom": "Hf44", "bonds_angstrom": {"O121": 2.043, "O97": 2.06, "O118": 2.108, "O135": 2.15, "O104": 2.226, "O149": 2.25}, "iao_charge": 1.43, "iao_charge_in_the_clean_stack": 1.54}], "new_bonds_angstrom": {"O249–H268": 0.96}, "largest_move_of_a_host_atom_angstrom": {"within 5 Å": 0.29, "beyond": 0.23}, "hirshfeld_spins": {"Hf49": 0.38, "Hf44": 0.34}, "hyperfine_couplings_MHz": [{"atom": "Hf49", "isotope": "Hf-177", "isotropic": 330.0, "principal_values": [314.9, 318.3, 356.6]}, {"atom": "Hf44", "isotope": "Hf-177", "isotropic": 281.5, "principal_values": [266.6, 270.3, 307.5]}, {"atom": "O97", "isotope": "O-17", "isotropic": -15.5, "principal_values": [-22.9, -11.9, -11.7]}, {"atom": "O149", "isotope": "O-17", "isotropic": -11.9, "principal_values": [-17.2, -9.4, -9.0]}], "localised_orbitals": [{"eV": 2.57, "spin": "up", "filling": 1.0, "share_on_the_near_atoms": 0.87, "largest_shares": {"Hf49": 0.31, "Hf44": 0.28, "O97": 0.06, "O149": 0.06}}, {"eV": 4.92, "spin": "down", "filling": 0.0, "share_on_the_near_atoms": 0.75, "largest_shares": {"Hf49": 0.28, "Hf44": 0.24, "O149": 0.04}}, {"eV": 5.28, "spin": "up", "filling": 0.0, "share_on_the_near_atoms": 0.57, "largest_shares": {"Hf44": 0.28, "Hf46": 0.12}}], "included_correction_for_periodic_images_eV": 0.26}, {"charge": "+1", "net_spin_moment_mu_B": 0, "atoms": [{"atom": "H268", "bonds_angstrom": {"Hf49": 1.94, "Hf44": 1.952}, "bond_angles_degrees": [145.1], "iao_charge": -0.32}], "new_bonds_angstrom": {"Hf44–H268": 1.95, "Hf49–H268": 1.94}, "largest_move_of_a_host_atom_angstrom": {"within 5 Å": 0.23, "beyond": 0.1}, "included_correction_for_periodic_images_eV": 0.06}, {"charge": "0", "net_spin_moment_mu_B": 1, "atoms": [{"atom": "H268", "bonds_angstrom": {"Hf44": 1.892, "Hf49": 1.936}, "bond_angles_degrees": [158.9], "iao_charge": -0.31}, {"atom": "Si161", "bonds_angstrom": {"O267": 1.629, "O149": 1.659, "O211": 1.662}, "bond_angles_degrees": [101.9, 107.5, 116.5], "iao_charge": 1.35, "iao_charge_in_the_clean_stack": 1.78}, {"atom": "O146", "bonds_angstrom": {"Si184": 1.605, "Hf49": 2.047}, "bond_angles_degrees": [155.2], "iao_charge": -0.88, "iao_charge_in_the_clean_stack": -0.93}], "new_bonds_angstrom": {"Hf44–H268": 1.89, "Hf49–O146": 2.05, "Hf49–H268": 1.94, "O133–Si171": 1.91}, "broken_bonds_angstrom": {"O146–Si161": 3.92}, "largest_move_of_a_host_atom_angstrom": {"within 5 Å": 1.29, "beyond": 0.36}, "hirshfeld_spins": {"Si161": 0.68}, "hyperfine_couplings_MHz": [{"atom": "Si161", "isotope": "Si-29", "isotropic": -1265.1, "principal_values": [-1381.7, -1207.2, -1206.4]}, {"atom": "O267", "isotope": "O-17", "isotropic": -91.6, "principal_values": [-108.7, -83.6, -82.5]}, {"atom": "O211", "isotope": "O-17", "isotropic": -74.6, "principal_values": [-90.6, -66.9, -66.5]}, {"atom": "O149", "isotope": "O-17", "isotropic": -64.3, "principal_values": [-87.4, -53.1, -52.4]}], "localised_orbitals": [{"eV": 0.13, "spin": "up", "filling": 1.0, "share_on_the_near_atoms": 0.67, "largest_shares": {"H268": 0.25, "O146": 0.14, "O124": 0.07, "O97": 0.05}}, {"eV": 0.14, "spin": "down", "filling": 1.0, "share_on_the_near_atoms": 0.68, "largest_shares": {"H268": 0.26, "O146": 0.14, "O124": 0.07, "O97": 0.05}}, {"eV": 2.31, "spin": "up", "filling": 1.0, "share_on_the_near_atoms": 0.89, "largest_shares": {"Si161": 0.61, "O149": 0.1}}, {"eV": 5.57, "spin": "down", "filling": 0.0, "share_on_the_near_atoms": 0.78, "largest_shares": {"Si161": 0.47}}], "included_correction_for_periodic_images_eV": 0.0}, {"charge": "−1", "net_spin_moment_mu_B": 0, "atoms": [{"atom": "H268", "bonds_angstrom": {"Hf44": 1.886, "Hf49": 1.924}, "bond_angles_degrees": [161.9], "iao_charge": -0.3}, {"atom": "O146", "bonds_angstrom": {"Si184": 1.608, "Hf49": 2.032}, "bond_angles_degrees": [156.3], "iao_charge": -0.87, "iao_charge_in_the_clean_stack": -0.93}, {"atom": "Si161", "bonds_angstrom": {"O267": 1.701, "O211": 1.807, "O149": 1.873}, "bond_angles_degrees": [91.8, 92.0, 104.9], "iao_charge": 0.82, "iao_charge_in_the_clean_stack": 1.78}], "new_bonds_angstrom": {"Hf44–H268": 1.89, "Hf46–O211": 2.65, "Hf49–O146": 2.03, "Hf49–H268": 1.92, "O133–Si171": 1.93}, "broken_bonds_angstrom": {"O146–Si161": 4.23}, "largest_move_of_a_host_atom_angstrom": {"within 5 Å": 1.58, "beyond": 0.48}, "localised_orbitals": [{"eV": 0.52, "spin": "both", "filling": 1.0, "share_on_the_near_atoms": 0.7, "largest_shares": {"H268": 0.26, "O146": 0.12, "O149": 0.1, "O249": 0.05}}], "included_correction_for_periodic_images_eV": 0.07}], "hydrogen's_vibrations_in_r²SCAN": {"charge": "+3", "stretches_with_only_that_bond's_atoms_moving_per_cm": [{"bond": "O249–H268", "length_angstrom": 0.969, "with_H": {"harmonic": 3667, "anharmonic_fundamental": 3458}, "with_D": {"harmonic": 2669, "anharmonic_fundamental": 2559}}], "harmonic_modes_of_its_H_with_all_other_atoms_held_per_cm": [566, 848, 3558], "their_zero_point_energy_eV": {"H": 0.308, "D": 0.218}}, "higher_forms_with_the_passivant": {"charge +3": {"HSE06": [{"eV_higher": 0.94, "net_spin_moment_mu_B": 0, "new_bonds_angstrom": {"O249–H268": 0.96}}, {"eV_higher": 1.04, "net_spin_moment_mu_B": 0, "new_bonds_angstrom": {"Hf44–O124": 2.2, "Hf49–O255": 2.43, "O124–H268": 1.0}, "broken_bonds_angstrom": {"Hf39–O124": 3.95, "Hf45–O124": 3.46, "Hf50–O255": 3.57}}], "r²SCAN": [{"eV_higher": 1.0, "net_spin_moment_mu_B": 0, "new_bonds_angstrom": {"O249–H268": 0.97}}, {"eV_higher": 1.06, "net_spin_moment_mu_B": 0, "new_bonds_angstrom": {"Hf44–O124": 2.2, "Hf49–O255": 2.43, "O124–H268": 1.0}, "broken_bonds_angstrom": {"Hf39–O124": 3.94, "Hf45–O124": 3.44, "Hf50–O255": 3.57}}, {"eV_higher": 1.68, "net_spin_moment_mu_B": 0, "new_bonds_angstrom": {"Hf45–O146": 2.81, "Hf46–O94": 2.68, "O133–Si171": 1.99, "O149–H268": 0.97, "Si161–O249": 1.72}, "broken_bonds_angstrom": {"Hf41–O227": 2.92}}, {"eV_higher": 1.98, "net_spin_moment_mu_B": 0, "new_bonds_angstrom": {"O97–H268": 1.01}}, {"eV_higher": 2.49, "net_spin_moment_mu_B": 0, "new_bonds_angstrom": {"O244–H268": 1.07}}]}, "charge +2": {"HSE06": [{"eV_higher": 0.53, "net_spin_moment_mu_B": 1, "new_bonds_angstrom": {"Hf46–O94": 2.74, "O149–H268": 0.97, "Si161–O249": 1.75}}], "r²SCAN": [{"eV_higher": 0.57, "net_spin_moment_mu_B": 1, "new_bonds_angstrom": {"Hf46–O94": 2.68, "O133–Si171": 2.1, "O149–H268": 0.97, "Si161–O249": 1.75}}, {"eV_higher": 0.98, "net_spin_moment_mu_B": 1, "new_bonds_angstrom": {"Hf44–O124": 2.28, "Hf44–H268": 2.28, "Hf49–O255": 2.45, "O124–H268": 1.01}, "broken_bonds_angstrom": {"Hf39–O124": 4.0, "Hf45–O124": 3.46, "Hf50–O255": 3.69}}, {"eV_higher": 1.09, "net_spin_moment_mu_B": 1, "new_bonds_angstrom": {"O121–H268": 0.97}}, {"eV_higher": 1.28, "net_spin_moment_mu_B": 1, "new_bonds_angstrom": {"Hf44–H268": 2.27, "Hf49–H268": 2.04}}]}, "charge +1": {"HSE06": [{"eV_higher": 2.34, "net_spin_moment_mu_B": 0, "new_bonds_angstrom": {"O249–H268": 0.96}}], "r²SCAN": [{"eV_higher": 1.68, "net_spin_moment_mu_B": 0, "new_bonds_angstrom": {"Hf49–O146": 2.1, "O133–Si171": 1.9, "O149–H268": 0.98}, "broken_bonds_angstrom": {"Hf41–O227": 2.92, "O146–Si161": 4.67, "O149–Si161": 3.67}}, {"eV_higher": 1.99, "net_spin_moment_mu_B": 0, "new_bonds_angstrom": {"Hf49–O146": 2.34, "O133–Si171": 1.95, "O146–H268": 1.04}, "broken_bonds_angstrom": {"Hf41–O227": 3.0, "O146–Si161": 4.51, "O149–Si161": 3.77}}, {"eV_higher": 2.07, "net_spin_moment_mu_B": 0, "new_bonds_angstrom": {"Hf49–O146": 2.07, "O133–Si171": 1.92, "O249–H268": 0.98}, "broken_bonds_angstrom": {"O146–Si161": 4.66, "O149–Si161": 3.45}}, {"eV_higher": 2.47, "net_spin_moment_mu_B": 0, "new_bonds_angstrom": {"O249–H268": 0.97}}, {"eV_higher": 2.91, "net_spin_moment_mu_B": 0, "new_bonds_angstrom": {"Hf46–O94": 2.65, "O133–Si171": 2.09, "O149–H268": 0.97, "Si161–O249": 1.75}}, {"eV_higher": 3.31, "net_spin_moment_mu_B": 0, "new_bonds_angstrom": {"Hf49–O146": 2.03, "O133–Si171": 1.83, "O244–H268": 1.03}, "broken_bonds_angstrom": {"Hf41–O227": 2.95, "Hf42–O244": 3.02, "O146–Si161": 4.67, "O149–Si161": 3.52}}, {"eV_higher": 3.41, "net_spin_moment_mu_B": 0, "new_bonds_angstrom": {"O121–H268": 0.97}}, {"eV_higher": 4.27, "net_spin_moment_mu_B": 0, "new_bonds_angstrom": {"Hf44–H268": 2.31, "Hf49–O255": 2.36, "O124–H268": 1.01}, "broken_bonds_angstrom": {"Hf39–O124": 4.01, "Hf45–O124": 3.51, "Hf47–O138": 2.87, "Hf50–O255": 3.84}}]}, "charge 0": {"r²SCAN": [{"eV_higher": 0.54, "net_spin_moment_mu_B": 1, "new_bonds_angstrom": {"Hf44–H268": 1.99, "Hf49–H268": 1.93}, "broken_bonds_angstrom": {"Hf50–O255": 2.98}}, {"eV_higher": 1.59, "net_spin_moment_mu_B": 1, "new_bonds_angstrom": {"Hf49–O146": 2.11, "O133–Si171": 1.94, "O149–H268": 0.98}, "broken_bonds_angstrom": {"O146–Si161": 4.47, "O149–Si161": 3.12}}, {"eV_higher": 1.97, "net_spin_moment_mu_B": 1, "new_bonds_angstrom": {"Hf46–O211": 2.64, "Hf49–O146": 2.31, "O133–Si171": 2.0, "O146–H268": 1.03}, "broken_bonds_angstrom": {"O146–Si161": 3.92}}, {"eV_higher": 2.95, "net_spin_moment_mu_B": 1, "new_bonds_angstrom": {"Hf46–O211": 2.62, "Hf49–O146": 2.02, "O133–Si171": 1.86, "O244–H268": 0.97}, "broken_bonds_angstrom": {"O146–Si161": 4.14}}]}, "charge −1": {"r²SCAN": [{"eV_higher": 1.34, "net_spin_moment_mu_B": 0, "new_bonds_angstrom": {"Hf44–H268": 1.94, "Hf49–H268": 1.95}, "broken_bonds_angstrom": {"Hf49–O108": 2.86}}, {"eV_higher": 2.14, "net_spin_moment_mu_B": 0, "new_bonds_angstrom": {"Hf49–O146": 2.05, "O133–Si171": 1.88, "O149–H268": 0.98}, "broken_bonds_angstrom": {"Hf49–O108": 2.96, "O146–Si161": 4.29, "O149–Si161": 2.67}}, {"eV_higher": 2.4, "net_spin_moment_mu_B": 0, "new_bonds_angstrom": {"Hf46–O211": 2.68, "Hf49–O146": 2.3, "O133–Si171": 1.98, "O146–H268": 1.03}, "broken_bonds_angstrom": {"O146–Si161": 3.89}}, {"eV_higher": 3.34, "net_spin_moment_mu_B": 0, "new_bonds_angstrom": {"Hf46–O211": 2.65, "Hf49–O146": 2.0, "O133–Si171": 1.83, "O244–H268": 0.98}, "broken_bonds_angstrom": {"Hf49–O108": 2.9, "O146–Si161": 4.12}}]}}, "charges_tried_and_not_held_with_the_passivant": {"r²SCAN": {"+4": "a hole lay in the stack's own filled states, wholly or in part"}}, "run_times": ["r²SCAN relaxation in our DFT code, 68 runs (266 to 268 atoms): 122 to 2,511 s each on 16 vCPUs (AMD EPYC, AMD EPYC 9755, AMD EPYC 9R45, Intel Xeon, Intel Xeon 6975P-C).", "search of the defect's forms with the learned potential PET-MAD, 6 runs (266 to 268 atoms): 150 to 356 s each on 16 vCPUs (AMD EPYC, Intel Xeon).", "r²SCAN single point with a search for lower states in our DFT code, 14 runs (266 to 268 atoms): 174 to 958 s each on 32 vCPUs (AMD EPYC, Intel Xeon).", "r²SCAN rough single points on the proposed forms in our DFT code, 10 runs (266 to 268 atoms): 48 to 356 s each on 16 vCPUs (AMD EPYC, Intel Xeon, Intel Xeon 6975P-C).", "relaxations with a learned potential, and not DFT, 23 runs (266 to 268 atoms): 8 to 19 s each on one shared H100.", "HSE06 relaxation in our DFT code, 6 runs (266 to 267 atoms): 339 to 1,128 s each on 32 vCPUs (AMD EPYC, Intel Xeon).", "HSE06 single point with a search for lower states in our DFT code, 5 runs (266 to 268 atoms): 60 to 67 s each on one H200.", "HSE06 single point with a search for lower states in our DFT code, 13 runs (266 to 268 atoms): 58 to 84 s each on one H100.", "r²SCAN single point with a search for lower states in our DFT code, 7 runs (266 to 267 atoms): 20 to 38 s each on one H100.", "HSE06 relaxation in our DFT code, 12 runs (266 to 267 atoms): 23 to 48 s each on one H100.", "r²SCAN relaxation in our DFT code, 28 runs (266 to 267 atoms): 14 to 33 s each on one H100.", "HISS single point with a search for lower states in our DFT code, 8 runs (266 to 267 atoms): 79 to 118 s each on one H100.", "HISS single point with a search for lower states in our DFT code (267 atoms): 89 s on one H200.", "TASK single point with a search for lower states in our DFT code, 7 runs (266 to 267 atoms): 21 to 49 s each on one H100.", "TASK single point with a search for lower states in our DFT code (267 atoms): 20 s on one H200.", "TASK single point with a search for lower states in our DFT code, 3 runs (266 to 267 atoms): 287 to 551 s each on 32 vCPUs (AMD EPYC, Intel Xeon).", "HISS single point with a search for lower states in our DFT code, 2 runs (267 atoms): 1,687 to 2,648 s each on 32 vCPUs (AMD EPYC).", "r²SCAN displacements of hydrogen in our DFT code (267 atoms): 684 s on 16 vCPUs (AMD EPYC).", "HSE06 relaxation in our DFT code, 5 runs (268 atoms): 22 to 36 s each on one H200."]}